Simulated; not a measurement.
{"formula": "Cu3Ag", "space_group": "P2_1/m", "property": "electric field gradients and quadrupole couplings", "method": {"name": "r²SCAN", "program": "dft", "known_error": "In our tests on 74 crystals, 83 quadrupole couplings of various elements lay typically 10% from the measured ones, and within 25% four times in five, though small ones can be far off."}, "notes": ["The gradients are for atoms at rest. Vzz is the tensor's principal value of largest size. A coupling is the size of eQVzz/h, for the isotope's tabulated quadrupole moment Q (Stone, IAEA, INDC(NDS)-0833, 2021). A site's number counts its element's sites in the structure's order."], "caution": "Some of these results are doubtful; see the notes after them.", "values": {"sites": {"Cu1": {"Vzz_1e21_V_per_m2": -0.39, "asymmetry": 0.87, "Vzz_axis": "along b", "isotope": "63Cu", "quadrupole_coupling_size_MHz": 2.1, "highest_NQR_line_MHz": 1.17}, "Cu2": {"Vzz_1e21_V_per_m2": -0.38, "asymmetry": 0.62, "Vzz_axis": "at 50° to its shortest bond (to Cu)", "isotope": "63Cu", "quadrupole_coupling_size_MHz": 2.02, "highest_NQR_line_MHz": 1.07}, "Cu3": {"Vzz_1e21_V_per_m2": 0.47, "asymmetry": 0.37, "Vzz_axis": "at 40° to its shortest bond (to Cu)", "isotope": "63Cu", "quadrupole_coupling_size_MHz": 2.52, "highest_NQR_line_MHz": 1.29}, "Ag": {"Vzz_1e21_V_per_m2": -0.79, "asymmetry": 0.64}}}, "structure": {"cell": {"a": 5.312, "b": 3.688, "c": 5.911, "beta": 116.43}, "sites": [["Cu", "2e", 0.0647, 0.25, 0.3915], ["Cu", "2e", 0.3103, 0.25, 0.8665], ["Cu", "2e", 0.5766, 0.25, 0.3727], ["Ag", "2e", 0.7992, 0.25, 0.8645]], "relaxed_in": "r²SCAN", "starting_structure": "a calculated one from the Open Quantum Materials Database"}, "ground_state": {"method": "r²SCAN", "program": "dft", "energy_above_hull_meV_per_atom": 93, "magnetic_order": "none"}, "notes_on_the_results": {"notes": ["At Cu1, a coarser mesh of k-points changes the gradient by 5%.", "At Cu2, a coarser mesh of k-points changes the gradient by 5%.", "By Löwdin's projections, Cu1's d orbitals hold 9.82 electrons, and dxy + dx²−y² − (dxz + dyz)/2 − dz² is 0.00, with z along the axis of Vzz; Cu2's d orbitals hold 9.82 electrons, and dxy + dx²−y² − (dxz + dyz)/2 − dz² is 0.00, with z along the axis of Vzz; Cu3's d orbitals hold 9.82 electrons, and dxy + dx²−y² − (dxz + dyz)/2 − dz² is 0.00, with z along the axis of Vzz. These counts move charge from anions to cations, so they compare only between sites with like neighbours, and to about 0.03 electron. A positive imbalance makes Vzz more positive, but uneven p orbitals, which aren't counted, often outweigh it.", "At Ag, a coarser mesh of k-points may change the gradient by up to a quarter, or by 0.04 × 10²¹ V/m² where it is small.", "Where the asymmetry is near 1, Vzz's sign and axis say little.", "The remaining notes are on the crystal's structure and ground state.", "Another structure of this formula, one from OQMD in space group P4/nmm, lies 36 meV per atom below the crystal."]}, "run_times": {"this_property": ["r²SCAN single point with electric field gradients, 2 runs (8 atoms): 24 s (1,782 k-points) and 40 s (3,696 k-points) on 16 vCPUs (AMD EPYC).", "r²SCAN single point (8 atoms, 880 k-points): 21 s on 16 vCPUs (AMD EPYC).", "Together these used 23 vCPU-minutes."]}}